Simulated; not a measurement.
{"material": "A free film of θ (C2/m) Al2O3 with (100) faces, 6 layers of cations thick, in a 2×1 cell, at its crystal's own lattice, with 2 × (NH3 taken up) on each face of the cell", "series": ["A free film of θ (C2/m) Al2O3 with (100) faces, 6 layers of cations thick, in a 2×1 cell, at its crystal's own lattice, with both faces ended alike. What changes is the ending.", "A free film of θ (C2/m) Al2O3 with (100) faces, 6 layers of cations thick, in a 2×1 cell, at its crystal's own lattice, with n × (NH3 taken up) on each face of the cell. What changes is the number n."], "method": "Plane-wave PAW DFT in VASP 6.6.1, with static nuclei and a 600 eV cutoff, on a neutral periodic film of Al24O36H12N4 with 14 Å of vacuum and a dipole correction. It was cut from the crystal's r²SCAN+rVV10 structure (indexed on a cell of 11.771, 2.904 and 5.610 Å at 90.0°, 104.0° and 90.0°), with a face of 5.807 × 5.610 Å at 90.0°. Energies are on a 2×2 k-mesh that is shifted off Γ. Levels are on a 2×2 one with Γ, which can miss a band's edge, and so are HSE06's energies, as differences from r²SCAN+rVV10's. One-shot HSE06 is HSE06's energy and levels on r²SCAN+rVV10's orbitals, without self-consistency. There is no vibrational energy, substrate or electrode. The learned potential PET-MAD, with an electrostatic term of ours, relaxed 820 arrangements of a face on 2 cuts of the crystal, with the inside held, and then 62 whole films. It also relaxed 4 starts made from the forms that like films take at another thickness or strain, in a smaller cell or in a like compound. With steps from PET-MAD, r²SCAN+rVV10 relaxed 3 structures, and this is the lowest that keeps the phase. The others ended +0.00 and +0.00 eV from it. No larger cell was searched, and no other phase unless this film or a like one fell into it. Its cations were cut only as they can be in the face's smallest cell. Every atom was free, with no symmetry. The other functionals' values are single points on that structure and on its crystal's. By our own marks, a film keeps its phase if at most a twentieth of its middle layers' bonds break, as few are new, and as vectors they lie within 0.35 Å of the crystal's on average. A bond that moves by over 1.2 Å counts as broken.", "known_errors": ["r²SCAN+rVV10's adsorption energies of water, with no vibrations, against 10 heats measured on oxides' powders: 39% off on average (our mark is 25%), and 10 are too large in size; the changes between them are 59% off (mark 50%), and 26 of 33 go the right way. This missed our marks.", "r²SCAN+rVV10's adsorption energies of water and ammonia, with no vibrations, against 6 from thermal desorption off single faces of TiO2 and MgO: 24% off on average (our mark is 25%), and 5 are too large in size; the changes between them are 40% off (mark 50%), and 6 of 6 go the right way. This met our marks.", "r²SCAN+rVV10's surface energies with water, against 7 measured on powders: 62% off on average (our mark is 25%), and 0 are too large in size; the changes between them are 92% off (mark 50%), and 13 of 17 go the right way. This missed our marks.", "The crystals' ionisation energies in HSE06, one-shot or self-consistent, against 9 from photoemission on oxides and GaN: 7% off on average (our mark is 10%), and 3 are too large in size; the changes between them are 71% off (mark 50%), and 24 of 27 go the right way. This missed our marks.", "A search with twice the effort, from another seed, found a lower form, by over 0.02 J/m², in 3 of 34 films with an ending or moved ions that keep their phase. The largest gain was 0.09 J/m², or 8% of their mean surface energy.", "The records give the forms so found, but a film with no such start may have missed as much.", "With hydrogen on the faces, the levels depend on which of several nearly tied arrangements is lowest. In 33 of our first 94 watered films with several forms, those within 0.1 eV of each other differed by over 0.5 eV in the vacuum's step, and by up to 1.9 eV, or 30% of an ionisation energy.", "In PBEsol, Quantum ESPRESSO's energies for each area differ from VASP's by 1.1% on average, in 82 of our bare films.", "On average over the 27 of our bare Al2O3 films that had both, one-shot HSE06 differs from self-consistent HSE06 by 0.2% in the energy for each area, +0.06 eV (+0.8%) in the ionisation energy and -0.01 eV (-0.2%) in the gap."], "doubts": ["Some of these results are doubtful; see the notes after them."], "thickness_at_the_crystal's_density_nm": 1.71, "r²SCAN+rVV10_phase": "Of the 56 bonds that its middle has as cut, it has broken 0, and it has made 0 new. As vectors they lie 0.01 Å from the crystal's. The coordination there is 4.9. So it keeps its phase.", "energies": {"about": "The film's energy over that of its crystal and the gases, for the area of its two faces, so it's their mean. The cell takes up 4 NH3, as free molecules at 0 K.", "surface_energy_J_per_m2": {"r²SCAN+rVV10": 0.26, "r²SCAN": 0.187, "PBEsol": 0.122, "LDA": 0.064, "one-shot HSE06": 0.192, "spread_as_percent_of_the_main_value": 75}, "the_compound's_usual_phase": "α (corundum, R-3c)", "the_film's_energy_over_that_phase's_crystal_and_the_gases_meV_per_cation": {"r²SCAN+rVV10": 121.0, "r²SCAN": 86.4, "PBEsol": 115.3, "LDA": 138.6, "one-shot HSE06": 77.7}, "its_own_crystal's_part_of_that_meV_per_cation": {"r²SCAN+rVV10": 76.9, "r²SCAN": 54.6, "PBEsol": 94.7, "LDA": 127.8, "one-shot HSE06": 45.1}, "coverage": "6.14 × (NH3 taken up) per nm²", "energy_of_the_change_from_the_bare_film_eV": {"for": "each (NH3 taken up)", "r²SCAN+rVV10": -0.751, "r²SCAN": -0.62, "PBEsol": -0.619, "LDA": -0.864, "one-shot HSE06": -0.492, "methods_agree_on_the_sign": "yes"}}, "r²SCAN+rVV10_stress": {"about": "The film's stress beyond its crystal's, as the mean of its two faces. It's positive where a face would shrink, and x is along the cell's first axis.", "surface_stress_N_per_m": {"xx": 2.76, "yy": 2.7, "xy": 0.12}}, "levels_eV": {"the_top's_vacuum_over_the_bottom's": {"r²SCAN+rVV10": 0.0, "r²SCAN": 0.0, "PBEsol": 0.0, "LDA": -0.01}, "about_the_edges": "Against the vacuum beside each face. The film's own edges are its last filled and first empty levels, wherever in the film they lie. The crystal's edges are those of the bulk, placed by the mean potential at the middle layers' cations, so they leave out surface states and confinement.", "the_film's_own_edges": {"r²SCAN+rVV10": {"top": {"ionisation_energy": 5.03, "electron_affinity": 0.93}, "bottom": {"ionisation_energy": 5.04, "electron_affinity": 0.93}, "gap": 4.1}, "one-shot HSE06": {"top": {"ionisation_energy": 5.87, "electron_affinity": 0.88}, "bottom": {"ionisation_energy": 5.88, "electron_affinity": 0.89}, "gap": 4.99}}, "the_crystal's_edges": {"r²SCAN+rVV10": {"top": {"ionisation_energy": 4.96, "electron_affinity": -0.6}, "bottom": {"ionisation_energy": 4.97, "electron_affinity": -0.59}, "gap": 5.56}, "one-shot HSE06": {"top": {"ionisation_energy": 5.81, "electron_affinity": -0.76}, "bottom": {"ionisation_energy": 5.81, "electron_affinity": -0.76}, "gap": 6.57}}, "change_in_the_crystal's_ionisation_energy_from_the_bare_film_as_the_faces'_mean": {"r²SCAN+rVV10": -2.06, "one-shot HSE06": -2.07, "methods_agree_on_the_sign": "yes"}}, "r²SCAN+rVV10_structure": {"about": "Coordinations are Hoppe's effective ones, with their weighted bond lengths. An anion's charge is Bader's, with its hydrogens'. A face's anions are those down to 1.2 Å under its outer layer of cations.", "space_group_within_0.05_A": "P-1", "its_cut_leaves_two_like_faces": true, "the_crystal": {"coordination": 4.9, "bond_A": 1.85, "bader_charge_e": 2.5, "anions": ["8 O on 3 cations at 1.81 Å, -1.66 e", "4 O on 4 cations at 1.93 Å, -1.68 e"]}, "layers_of_cations_from_the_top": {"coordination": [4.7, 4.9, 4.9, 4.9, 4.9, 4.7], "bond_A": [1.857, 1.849, 1.85, 1.851, 1.849, 1.857], "bader_charge_e": [2.5, 2.51, 2.51, 2.51, 2.51, 2.5]}, "spacings_between_them_A": [2.844, 2.855, 2.842, 2.855, 2.845], "their_changes_from_the_crystal's_percent": [0.1, -0.5, 0.0, -0.4, 0.1], "each_face's_anions_and_any_foreign_ones_inside": {"top": ["1 NH3 on 0 cations, -0.01 e", "1 NH3 on 1 cation at 2.07 Å, +0.01 e", "4 O on 3 cations at 1.88 Å, -1.66 e"], "bottom": ["1 NH3 on 0 cations, -0.01 e", "1 NH3 on 1 cation at 2.07 Å, +0.01 e", "4 O on 3 cations at 1.88 Å, -1.66 e"]}, "cell_A": [[5.807, 0.0, 0.0], [0.0, 5.61, 0.0], [0.0, 0.0, 36.0]], "fractional_positions": {"H": "0.9843 0.9981 0.8050; 0.6339 0.3963 0.7789; 0.4608 0.6269 0.7774; 0.3519 0.3544 0.7763; 0.1578 0.9642 0.7699; 0.9373 0.1293 0.7652; 0.0594 0.8192 0.2345; 0.8415 0.9885 0.2304; 0.6466 0.5953 0.2237; 0.5409 0.3214 0.2222; 0.3652 0.5500 0.2211; 0.0125 0.9534 0.1950", "N": "0.0628 0.0874 0.7840; 0.4861 0.4596 0.7676; 0.5139 0.4879 0.2323; 0.9335 0.8643 0.2160", "O": "0.2426 0.6932 0.7130; 0.7554 0.6886 0.7130; 0.7581 0.2441 0.7126; 0.2433 0.2479 0.7108; 0.5012 0.9632 0.6609; 0.9986 0.9625 0.6601; 0.5006 0.4732 0.6572; 0.9993 0.4741 0.6547; 0.2513 0.1896 0.6069; 0.7485 0.1902 0.6066; 0.2518 0.7408 0.6037; 0.7483 0.7412 0.6035; 0.0003 0.9502 0.5549; 0.4999 0.9496 0.5547; 0.0002 0.5000 0.5514; 0.5001 0.4994 0.5513; 0.7504 0.2140 0.5016; 0.2501 0.2140 0.5016; 0.7504 0.7314 0.4983; 0.2500 0.7314 0.4983; 0.5003 0.4459 0.4486; 0.0002 0.4453 0.4485; 0.5005 0.9956 0.4452; 0.0000 0.9951 0.4450; 0.2520 0.2042 0.3964; 0.7486 0.2046 0.3963; 0.2517 0.7552 0.3933; 0.7490 0.7558 0.3930; 0.0010 0.4713 0.3452; 0.4996 0.4724 0.3427; 0.0018 0.9832 0.3398; 0.4991 0.9825 0.3390; 0.7571 0.6977 0.2891; 0.2420 0.7016 0.2873; 0.2449 0.2572 0.2869; 0.7576 0.2524 0.2869", "Al": "0.4993 0.4681 0.7102; 0.0000 0.4705 0.7044; 0.7515 0.9655 0.6886; 0.2482 0.9677 0.6878; 0.2539 0.4669 0.6290; 0.7460 0.4674 0.6288; 0.5003 0.9801 0.6087; 0.9996 0.9817 0.6085; 0.2504 0.7104 0.5500; 0.7499 0.7104 0.5500; 0.0002 0.2228 0.5289; 0.5003 0.2222 0.5288; 0.5002 0.7231 0.4711; 0.0002 0.7225 0.4710; 0.2505 0.2349 0.4500; 0.7500 0.2349 0.4499; 0.0007 0.9638 0.3914; 0.5000 0.9653 0.3913; 0.2543 0.4781 0.3711; 0.7464 0.4785 0.3709; 0.7520 0.9779 0.3121; 0.2488 0.9803 0.3113; 0.0003 0.4753 0.2955; 0.5010 0.4776 0.2897"}}, "notes_on_the_results": {"doubts": ["Some of its molecules are on no cation, and can turn at little cost, so its levels and the vacuum's step are those of just one of many nearly tied arrangements."]}, "run_times": ["a crystal's r²SCAN+rVV10 relaxation in VASP, with steps from PET-MAD (10 atoms): 394 s on 16 vCPUs (Intel Xeon).", "a search of the faces with the learned potential PET-MAD, 6 runs (30 to 76 atoms): 176 to 604 s each on 16 vCPUs (AMD EPYC, Intel Xeon).", "a film's r²SCAN+rVV10 relaxation in VASP, with steps from PET-MAD (30 atoms): 309 s on 16 vCPUs (AMD EPYC).", "a film's r²SCAN+rVV10 relaxation in VASP, with steps from PET-MAD, 3 runs (76 atoms): 772 to 923 s each on 32 vCPUs (AMD EPYC, Intel Xeon).", "relaxations with the learned potential PET-MAD, 4 runs (30 to 76 atoms): 32 to 63 s each on 8 vCPUs (AMD EPYC, Intel Xeon).", "a film's single points in VASP, in r²SCAN+rVV10, r²SCAN, PBEsol and the LDA, with Bader's charges by critic2 (76 atoms): 908 s on 32 vCPUs (Intel Xeon).", "a film's one-shot HSE06 single point in VASP, after one in r²SCAN+rVV10, 2 runs (30 to 76 atoms): 154 to 799 s each on 16 vCPUs (Intel Xeon).", "a crystal's single points in VASP, in r²SCAN+rVV10, r²SCAN, PBEsol and the LDA, with Bader's charges by critic2, 2 runs (10 to 20 atoms): 132 to 187 s each on 16 vCPUs (AMD EPYC).", "a crystal's one-shot HSE06 single point in VASP, after one in r²SCAN+rVV10 (20 atoms): 72 s on 16 vCPUs (Intel Xeon).", "a crystal's one-shot HSE06 single point in VASP, after one in r²SCAN+rVV10, 3 runs (10 atoms): 91 to 212 s each on 8 vCPUs (AMD EPYC).", "a crystal's r²SCAN+rVV10 relaxation in VASP, with steps from PET-MAD (10 atoms): 409 s on 8 vCPUs (AMD EPYC).", "a crystal's single points in VASP, in r²SCAN+rVV10, r²SCAN, PBEsol and the LDA, with Bader's charges by critic2, 2 runs (10 atoms): 132 to 185 s each on 8 vCPUs (AMD EPYC).", "a film's single points in VASP, in r²SCAN+rVV10, r²SCAN, PBEsol and the LDA, with Bader's charges by critic2 (30 atoms): 259 s on 16 vCPUs (AMD EPYC).", "a film's HSE06 single point in VASP, after one in r²SCAN+rVV10 (30 atoms): 613 s on 32 vCPUs (AMD EPYC).", "a crystal's HSE06 single point in VASP, after one in r²SCAN+rVV10 (10 atoms): 283 s on 16 vCPUs (AMD EPYC).", "a molecule's r²SCAN+rVV10 relaxation in VASP, and its single points in the other functionals (4 atoms): 344 s on 16 vCPUs (Intel Xeon)."]}